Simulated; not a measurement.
{"formula": "Rh3AuGa2", "space_group": "P4/mmm", "property": "optical response and colour of a metal", "method": {"name": "r²SCAN", "program": "dft", "known_error": "In our tests on 21 metals, its reflectance near 633 nm missed the measured one by 4 percentage points in the median, but by 19 to 28 in copper, TiN and AuAl₂, and in an earlier test by 38 in VN."}, "notes": ["The spectrum is that of independent particles, without local fields or spin–orbit coupling. The free electrons' damping isn't calculated, but taken as 0.1 eV. The transitions between bands are smeared by 0.1 eV, and their lifetimes, which would smooth peaks and dips, are left out.", "A reflectance is a flat surface's at normal incidence, and the colour is that of its mirror reflection in daylight. They and ε are means over polarisations. The film is free-standing and has that mean ε, and the sunlight is AM1.5G. The sphere is far smaller than the wavelength, and a value for a range is a mean over photon energy. The dip is the lowest clear local minimum from 390 to 750 nm, and its place is only rough.", "The lowest plasmon is taken as the first energy at which ε₁ rises through zero with an ε₂ under 2, or under 5 if that zero is sharp. The strongest peak of energy loss can lie far higher. Over 8 eV ε₁ often grazes zero, so the plasmon can be many eV wide, and another zero could have counted. Its energy hasn't been tested against measurement."], "structure": {"cell": {"a": 2.983, "c": 9.631}, "sites": [["Rh", "1a", 0, 0, 0], ["Rh", "2g", 0, 0, 0.3029], ["Au", "1d", 0.5, 0.5, 0.5], ["Ga", "2h", 0.5, 0.5, 0.1607]], "relaxed_in": "r²SCAN", "starting_structure": "a calculated one from the Alexandria database"}, "values": {"unscreened_plasma_energy_of_free_electrons_eV": 5.04, "least_unscreened_plasma_energy_over_polarisations_eV": 3.97, "polarisation_of_plasmon_and_onset": "across c", "lowest_plasmon_eV": 17.81, "interband_onset_eV": null, "reflectance_percent": {"450 nm": 53, "550 nm": 57, "633 nm": 53, "650 nm": 54}, "permittivity_at_633_nm": {"ε1": 0.23, "ε2": 19}, "dip_in_reflectance": {"wavelength_nm": 620, "reflectance_percent": 53}, "interband_ε2": {"0.5 eV": 38, "0.75 eV": 27, "1 eV": 25, "1.25 eV": 28, "1.5 eV": 24, "2 eV": 19, "3 eV": 11, "5 eV": 5.5}, "colour_CIELAB": {"L*": 80, "a*": -4, "b*": 2, "C*": 5}, "sunlight_absorbed_by_an_opaque_piece_percent": 40, "daylight_through_a_10_nm_film_percent": 21, "width_of_hyperbolic_range_eV": 0.0, "absorption_of_a_small_sphere_in_water_um2_per_um3": {"400 to 700 nm": 17, "700 to 1350 nm": 5.6}, "mean_interband_ε2_from_800_to_2500_nm": 28}, "ground_state": {"method": "r²SCAN", "program": "dft", "energy_above_hull_meV_per_atom": 12, "magnetic_order": "none"}, "notes_on_the_results": {"notes": ["The free electrons' plasma energy is 5.04 eV (5.5 across c and 4.0 along c). The plasmon is given for light polarised across c, where the crystal conducts best. That polarisation's ε₁ first rises through zero at 1.82 eV, but with an ε₂ of 19 that is too damped to count as a plasmon. The lowest zero that is sharp, or has little loss, is the plasmon at 17.81 eV.", "Up to 8 eV, the mean ε₂ of the transitions between bands has a local peak of 8.3 at 7.4 eV. For light polarised across c, the ε₂ of the transitions between bands is already over 1 at 0.3 eV, the lowest energy that is looked at, so no onset is given. A clear window, in which it stays under 1 just above the plasmon, is looked for only where the plasmon lies under 5 eV.", "At 633 nm, by axis, ε is 1.7 + 21i across c and −2.6 + 17i along c.", "Between 0.5 and 5 eV, a small sphere of it in water absorbs with its most prominent peak at 4.64 eV, where its cross-section for each volume is 60 μm² per μm³ and ε is −0.08 + 5.5i for the polarisation that absorbs most. The sphere's plasmon needs ε₁ near −3.5 and a small ε₂.", "From 4.07 eV to 4.66 eV, ε₁ is negative for one polarisation and positive for another, and that is the widest of several such stretches. But to count as hyperbolic it has to be larger in size than ε₂ in both, and no such range is 0.05 eV wide. Within that stretch it comes nearest at 4.37 eV, where ε is −0.55 + 6.2i across c and 0.62 + 7.0i along c."]}, "run_times": {"this_property": ["r²SCAN single point with independent-particle optics (6 atoms, 726 k-points, 363-point k-mesh for the optics, 91 bands, k·p interpolation between the k-points): 45 s on 4 vCPUs (AMD EPYC)."]}}